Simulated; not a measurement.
{"formula": "Na3BiO3", "space_group": "I-43m", "property": "refractive index and optical absorption", "method": {"name": "r²SCAN by independent particles, moved to HSE06's gap, without excitons, local fields, phonons or spin–orbit coupling", "program": "dft", "known_error": "In our tests on 54 crystals with direct gaps over 1.2 eV, it missed the refractive index measured below the gap by 3% on average, while Abbe numbers were about a quarter too high, and absorption near the edge was often only half the measured."}, "notes": ["The onsets share the error of HSE06's gap. In our tests on 56 compounds of Tl, Pb or Bi, HSE06 without spin–orbit coupling missed the measured gap by 0.5 eV on average, and was usually too wide.", "The remaining notes are on the crystal's structure and ground state.", "With spin–orbit coupling a gap in r²SCAN is usually too narrow, so it needn't be nearer the real one than the gap without."], "caution": "Some of these results are doubtful; see the notes after them.", "values": {"refractive_index_at_long_wavelengths": 1.89, "electronic_permittivity": 3.56, "refractive_index_at_589_nm": 1.96, "abbe_number": 16, "onset_of_direct_absorption_at_1_per_μm_eV": 4.18, "onset_above_band_gap_eV": 0.05, "onset_of_direct_absorption_at_10_per_μm_eV": 4.18, "direct_absorption_at_589_nm_per_μm": 0, "efficiency_of_an_ideal_solar_cell_0.5_μm_thick_by_direct_absorption_percent": 0.0}, "structure": {"cell": {"a": 9.606}, "sites": [["Na", "24g", 0.1229, 0.1229, 0.4021], ["Bi", "8c", 0.3575, 0.3575, 0.3575], ["O", "24g", 0.1289, 0.1289, 0.6436]], "relaxed_in": "r²SCAN", "starting_structure": "a calculated one from the Materials Project"}, "ground_state": {"method": "r²SCAN", "program": "dft", "energy_above_hull_meV_per_atom": 0, "magnetic_order": "none"}, "notes_on_the_results": {"notes": ["Every transition is moved up by 0.70 eV, which makes the least direct gap 4.18 eV, as in HSE06. The band gap in HSE06 is 4.13 eV, and without phonons nothing is absorbed between the two.", "The transition across r²SCAN's least direct gap, at N, is allowed: its Kane energy 2|p|²/m is 1.10 eV, as a mean over polarisations. That is summed over the 2 transitions within about 0.03 eV of the lowest.", "Up to 11 eV, the mean ε₂, smoothed, has peaks of 5.8 at 4.3 eV, 5.0 at 5.3 eV, 6.1 at 6.8 eV and 2.4 at 9.4 eV.", "Spin–orbit coupling, which is left out, narrows the least direct gap by 0.18 eV, and may move the onsets by as much.", "The remaining notes are on the crystal's structure and ground state.", "Learned potentials relaxed some other structures of this formula and put them higher, and DFT didn't calculate them, so one may still be lower.", "Without spin–orbit coupling, a wide gap in r²SCAN of an oxide of Bi is typically within about 10% of the measured edge of absorption."]}, "run_times": {"this_property": ["HSE06 single point with band energies (28 atoms, 3×3×3 k-mesh, bands at 3 k-points): 74 s on 16 vCPUs (AMD EPYC).", "r²SCAN single point with independent-particle optics, 2 runs (28 atoms, 32 k-points): 30 s (1 k-point for the optics, 46 empty bands) and 6.1 min (91 empty bands) on 4 vCPUs (AMD EPYC).", "Together these used 46 vCPU-minutes."]}}